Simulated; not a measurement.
{"formula": "CaCr2O4", "space_group": "Cmcm", "property": "electric field gradients and quadrupole couplings", "method": {"name": "r²SCAN+U (U = 1 eV on Cr)", "program": "dft", "known_error": "In our tests on 74 crystals, none a known magnet or with a U, 83 quadrupole couplings lay typically 10% from the measured ones, but small ones can be far off, and in four salts with nearly degenerate d orbitals Fe's Mössbauer splittings were mostly 1.6 to 3 times too large."}, "notes": ["The gradients are for atoms at rest. Vzz is the tensor's principal value of largest size. A coupling is the size of eQVzz/h, for the isotope's tabulated quadrupole moment Q (Stone, IAEA, INDC(NDS)-0833, 2021). A site's number counts its element's sites in the structure's order.", "The gradients are those of the magnetic state, whose order, uneven filling of the orbitals or slight distortion can give a site a gradient or an asymmetry that the structure's symmetry forbids. Where it makes a site's atoms differ, the largest is given. An NQR line leaves out the hyperfine field of that order, which would split it.", "The remaining notes are on the crystal's structure and ground state.", "In our tests on oxides, the gap in r²SCAN with a U missed measured ones by 0.5 eV on average, and was about as often too wide as too narrow.", "r²SCAN+U can choose the wrong magnetic order, or give one to a crystal that really has none."], "structure": {"cell": {"a": 3, "b": 9.673, "c": 9.951}, "sites": [["Ca", "4c", 0, 0.1125, 0.25], ["Cr", "8f", 0, 0.3662, 0.0684], ["O", "4a", 0, 0, 0], ["O", "4c", 0, 0.4402, 0.25], ["O", "8f", 0, 0.264, 0.6061]], "relaxed_in": "r²SCAN+U (U = 1 eV on Cr)", "starting_structure": "a calculated one from the Alexandria database"}, "values": {"sites": {"Ca": {"Vzz_1e21_V_per_m2": 3.39, "asymmetry": 0.17, "isotope": "43Ca", "quadrupole_coupling_size_MHz": 3.34, "highest_NQR_line_MHz": 0.715}, "Cr": {"Vzz_1e21_V_per_m2": -5.38, "asymmetry": 0.28, "isotope": "53Cr", "quadrupole_coupling_size_MHz": 19.5, "highest_NQR_line_MHz": 9.88}, "O1": {"Vzz_1e21_V_per_m2": -6.69, "asymmetry": 0.16, "Vzz_axis": "at 87° to its shortest bond (to Cr)", "isotope": "17O", "quadrupole_coupling_size_MHz": 4.14, "highest_NQR_line_MHz": 1.24}, "O2": {"Vzz_1e21_V_per_m2": 6.54, "asymmetry": 0.71, "Vzz_axis": "along c", "isotope": "17O", "quadrupole_coupling_size_MHz": 4.05, "highest_NQR_line_MHz": 1.12}, "O3": {"Vzz_1e21_V_per_m2": -3.55, "asymmetry": 0.43, "Vzz_axis": "at 38° to its shortest bond (to Cr)", "isotope": "17O", "quadrupole_coupling_size_MHz": 2.2, "highest_NQR_line_MHz": 0.638}}}, "ground_state": {"method": "r²SCAN+U", "program": "dft", "energy_above_hull_meV_per_atom": 53, "magnetic_order": "antiferromagnetic"}, "notes_on_the_results": {"notes": ["By Löwdin's projections, O1's p orbital along the axis of Vzz holds 1.79 electrons, and the two across it 1.65 each on average; O2's p orbital along the axis of Vzz holds 1.59 electrons, and the two across it 1.73 each on average; O3's p orbital along the axis of Vzz holds 1.72 electrons, and the two across it 1.65 each on average. These counts move charge from anions to cations, so they compare only between sites with like neighbours, and to about 0.03 electron. In our tests an imbalance of under 0.2 electron followed the gradient poorly.", "The remaining notes are on the crystal's structure and ground state.", "The crystal lies 53 meV per atom above another structure of this formula, a measured one (COD 2002210) in space group Pnma."]}, "run_times": {"this_property": ["r²SCAN+U single point with electric field gradients (28 atoms, 144 k-points, spin-polarised): 19 s on 16 vCPUs (AMD EPYC).", "r²SCAN+U single point (28 atoms, 144 k-points, spin-polarised): 36 s on 16 vCPUs (AMD EPYC).", "Together these used 15 vCPU-minutes."]}}